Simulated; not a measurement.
{"formula": "LaAs5", "space_group": "P2_1/m", "property": "orbital make-up of the electronic states", "method": {"name": "r²SCAN, with Löwdin's projections of the states", "program": "our DFT code", "known_error": "In our tests on 61 crystals, our DFT code and VASP agreed within 0.05 eV on a centre and 1 point on a share nine times in ten, but another choice of orbitals often changes a share by 10 to 60% of itself, and typically moves a centre by 0.1 eV, or by 0.3 for an early metal's d and 0.7 for a metal's p."}, "notes": ["Our DFT code projects the states on free atoms' orbitals, made orthogonal by Löwdin's method, and our own script averages over energy, so counts and shares are approximate.", "A shell's centre is the mean energy of the middle 80% of its filled states, over all its element's atoms, and its marks are the means around their 10% and 90% points. Its count includes its share of the bonds, so a formally empty shell has one too.", "Energies are from the valence-band top, and states are counted down to −12 eV, or −17 for La 5d, As 4s and As 4p. A shell may have gaps between its marks, so its centre is a mean and needn't be a level. Weight in a distant band can pull a mark far out, and the centre too.", "The shares of the highest filled and the lowest empty state are means over any states that are degenerate with them. Those within 0.3 eV can differ, since a flatter band nearby can outweigh that state.", "The rest of the states lies in shells that aren't named, such as most elements' outer s, or in no orbital, as between the atoms. Most metals' empty p shells aren't projected on, so their neighbours' counts and shares take in part of that weight.", "The d shell of La is wide enough to take in part of the neighbours' states, so its weight in the filled states can be too high.", "The f shell of La is empty in the free atom, so its count is mixed in from other states, and its weight in the filled states depends much on the projection.", "r²SCAN puts the empty f levels of La too low, so their share of the lowest empty states can be too high."], "caution": "The crystal's structure or ground state is in some doubt; see the notes after the results.", "values": {"filled_shells": {"La 5d": {"electrons_per_atom": 1.9, "centre_eV": -3.45, "lower_mark_eV": null, "upper_mark_eV": -1.1}, "La 4f": {"electrons_per_atom": 0.2, "centre_eV": -1.68, "lower_mark_eV": -4.5, "upper_mark_eV": -0.5}, "As 4s": {"electrons_per_atom": 1.7, "centre_eV": -11.21, "lower_mark_eV": -14.4, "upper_mark_eV": -6.0}, "As 4p": {"electrons_per_atom": 3.3, "centre_eV": -3.7, "lower_mark_eV": -8.6, "upper_mark_eV": -1.4}}, "shares_within_0.3_eV_of_the_valence_band_top_percent": {"As 4p": 77, "La 5d": 9, "La 4f": 7, "As 4s": 4, "the rest": 2}, "shares_within_0.3_eV_of_the_conduction_band_bottom_percent": {"As 4p": 58, "La 5d": 20, "As 4s": 11, "La 4f": 6, "the rest": 6}, "shares_of_the_highest_filled_state_percent": {"As 4p": 79, "La 5d": 8, "La 4f": 7, "As 4s": 6, "the rest": 1}, "shares_of_the_lowest_empty_state_percent": {"As 4p": 54, "La 5d": 25, "As 4s": 14, "La 4f": 2, "the rest": 5}}, "structure": {"cell": {"a": 4.908, "b": 10.414, "c": 6.022, "beta": 108.11}, "sites": [["La", "2e", 0.1354, 0.25, 0.4166], ["As", "2e", 0.2571, 0.25, 0.9398], ["As", "4f", 0.2789, 0.5561, 0.3909], ["As", "4f", 0.3579, 0.5937, 0.0138]], "relaxed_in": "r²SCAN", "starting_structure": "a calculated one, made by putting other elements into a structure from the Materials Project or the Crystallography Open Database and relaxing it with the learned potential PET-OMat"}, "ground_state": {"method": "r²SCAN", "program": "our DFT code", "energy_above_hull_meV_per_atom": 27, "magnetic_order": "none"}, "notes_on_the_results": {"notes": ["Part of La 5d lies far down, among the s bands, which pull its lower mark down to −10.5 eV, so that isn't given as a value.", "The remaining notes are on the crystal's structure and ground state.", "In r²SCAN, a gap as narrow as this crystal's is often half the real one, or less."]}, "run_times": {"this_property": ["Our DFT code, r²SCAN single point with density of states (12 atoms, 105 k-points, 720-point k-mesh for the density of states): 42 s on 16 vCPUs (AMD EPYC)."]}}